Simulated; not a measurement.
{"formula": "NaNb3O8", "space_group": "Pmmn", "property": "refractive index and optical absorption", "method": {"name": "r²SCAN by independent particles, moved to HSE06's gap, without excitons, local fields, phonons or spin–orbit coupling", "program": "dft", "known_error": "In our tests on 54 crystals with direct gaps over 1.2 eV, it missed the refractive index measured below the gap by 3% on average, while Abbe numbers were about a quarter too high, and absorption near the edge was often only half the measured."}, "notes": ["The onsets share the error of HSE06's gap. In our tests on 35 oxides of early transition metals to which it gave over 4 eV, HSE06's gap was always wider than the measured one, mostly an edge of absorption, by 1.0 eV on average.", "The remaining notes are on the crystal's structure and ground state.", "A real form can lie above another if it is made at high pressure or temperature. DFT can also misrank two forms, as r²SCAN puts rutile above anatase, and hcp Co above bcc.", "In a wide-gap oxide of Ti, V, Nb, Ta, Mo or W, the gap in r²SCAN is typically 0 to 15% below the measured edge of absorption, by our tests."], "values": {"refractive_index_at_long_wavelengths": 2.01, "electronic_permittivity": 4.05, "refractive_index_at_589_nm": 2.07, "refractive_index_at_589_nm_by_polarisation": {"along a": 2.03, "along b": 2.14, "along c": 2.03}, "birefringence_at_long_wavelengths": 0.105, "birefringence_at_589_nm": 0.112, "abbe_number": 27, "onset_of_direct_absorption_at_1_per_μm_eV": 4.57, "onset_above_band_gap_eV": 0.43, "onset_of_direct_absorption_at_10_per_μm_eV": 4.82, "direct_absorption_at_589_nm_per_μm": 0, "efficiency_of_an_ideal_solar_cell_0.5_μm_thick_by_direct_absorption_percent": 0.0}, "structure": {"origin_choice": 2, "cell": {"a": 3.78, "b": 8.802, "c": 10.251}, "sites": [["Na", "2a", 0.25, 0.25, 0.0693], ["Nb", "2b", 0.25, 0.75, 0.4813], ["Nb", "4e", 0.25, 0.0564, 0.7501], ["O", "2a", 0.25, 0.25, 0.577], ["O", "2a", 0.25, 0.25, 0.8441], ["O", "4e", 0.25, 0.578, 0.8758], ["O", "4e", 0.25, 0.5895, 0.3038], ["O", "4e", 0.25, 0.5924, 0.5943]], "relaxed_in": "r²SCAN", "starting_structure": "a calculated one from the Materials Project"}, "ground_state": {"method": "r²SCAN", "program": "dft", "energy_above_hull_meV_per_atom": 23, "magnetic_order": "none"}, "notes_on_the_results": {"notes": ["Every transition is moved up by 1.03 eV, which makes the least direct gap 4.31 eV, as in HSE06. The band gap in HSE06 is 4.14 eV, and without phonons nothing is absorbed between the two.", "The transition across r²SCAN's least direct gap, at Γ, is weak: its Kane energy 2|p|²/m is 0.18 eV, as a mean over polarisations (0.54 along a, 0.00 along b and 0.00 along c). That is summed over the 2 transitions within about 0.03 eV of the lowest. The first transition at that point whose mean Kane energy is 1 eV or more lies 0.49 eV higher.", "Some polarisation reaches 1 per μm at 4.35 eV, and at 4.81 eV all of them do, a spread of 0.46 eV. By axis, it is first reached at 4.35 eV along a, 4.68 eV along b and 4.81 eV along c.", "Up to 11 eV, the mean ε₂, smoothed by 0.1 eV, has peaks of 6.1 at 7.1 eV and 5.5 at 10.1 eV.", "The remaining notes are on the crystal's structure and ground state.", "The crystal lies 23 meV per atom above another structure of this formula, one built by analogy with a form of LiNb₃O₈, in space group P2_1/c."]}, "run_times": {"this_property": ["HSE06 single point with band energies (24 atoms, 20 k-points, bands at 6 k-points): 28 s on 16 vCPUs (AMD EPYC).", "r²SCAN single point with independent-particle optics (24 atoms, 60 k-points, 30-point k-mesh for the optics, 199 bands, k·p interpolation between the k-points): 2.0 min on 4 vCPUs (AMD EPYC).", "r²SCAN single point with independent-particle optics (24 atoms, 60 k-points, 1 k-point for the optics, 68 empty bands): 30 s on 4 vCPUs (AMD EPYC).", "Together these used 18 vCPU-minutes."]}}